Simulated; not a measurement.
{"material": "amorphous SiO₂ on InGaP₂", "family": "amorphous insulators on silicon, germanium and other cubic channels", "design": {"channel": "InGaP2", "host": "Si", "guest": null, "share": 0.4, "nitrogen": 0}, "what": "one periodic stack of amorphous SiO₂ and InGaP₂(001), with two interfaces", "formula": "Ga24In24O110P40Si49", "method": "A stack is periodic, with two abrupt interfaces on InGaP₂(001), and has no native oxide, interlayer, hydrogen or fixed charge. Both of the channel's faces end in Ga and In. The insulator has just enough extra anions to take the electrons of the faces' cut bonds. The channel is an unstrained, ordered cell of eight atoms, and not a random alloy. The insulator was melted and quenched between the faces by the learned potential PET-MAD, with every mass set to 25 u, under restraints that keep the channel whole, its back bonds free of anions, the anions apart and the film unpolarised. Then r²SCAN relaxed it for up to about eight steps at one k-point, with the channel's inner planes held, and lined up the two sides by the potentials at their atoms. The insulator's edges are medians over 6 cells of the glass alone, which PET-MAD quenched and r²SCAN relaxed. They are from PBE0 with 1/ε∞ of exact exchange, in one snapshot of PET-MAD's zero-point and 300 K vibrations. The channel's edges are HSE06's at r²SCAN's lattice, with the valence edge raised as spin–orbit coupling raises r²SCAN's. The code is our DFT code, but for the channel's lattice and spin–orbit shift and the glass's ε∞, which are VASP's.", "check_against_measurements": {"summary": "This method failed its check, against internal photoemission from one group on 12 channels and photoemission from seven groups on silicon. Between channels, a change in the insulator's conduction edge over the channel's valence edge was 0.68 eV off (root mean square), where 0.5 was allowed and predicting no change gives 0.70. A change of insulator was 0.69 eV off for electrons, against 0.64, and 0.87 for holes, against 0.92. Without silica, both were about twice as far off as predicting no change. Against internal photoemission, the conduction edges of insulators other than silica lay 0.5 eV too low on silicon, on average, and 0.5 eV too high on germanium. Barriers for holes were 0.7 eV too high on average, and Al₂O₃'s and HfO₂'s on silicon 0.9 to 2.3 eV too high. Nine of the alloy channels weren't compared, SiGe among them. The channel's gap, which the barrier for electrons subtracts, is unchecked, as are the density, the permittivity and the bonds.", "properties": {}}, "caveats": ["The potential feels no long-range field, and it sets where the ions near the interface end up, and so the interface's dipole. Melting eight pairs again in r²SCAN moved their mean barriers by up to 0.7 eV, and the standard errors leave that out.", "A stack has a gap if r²SCAN gives it over 0.3 eV at its one k-point. The others are averaged in, and the mean is unsound if they are the majority.", "By our own rule, a cell is partly crystallised if its cations' strongest Bragg peak is over half a perfect crystal's. Glassy ones have 0.15 to 0.4 of it, and some lie between.", "The hybrid's gaps of these glasses can miss those of real films by about 2 eV either way. Silica's is 9.9 eV against a measured 8.9 (Afanas'ev and Stesmans, 2000)."], "this_stack": {"electron_barrier_ev": 3.915, "hole_barrier_ev": 4.174, "r2scan_gap_at_one_k_point_ev": 1.802}, "mean_of_all_stacks": {"electron_barrier_ev": 3.939, "hole_barrier_ev": 4.15, "percent_with_a_gap": 90.0}, "partly_crystallised": false, "strongest_bragg_peak_of_the_cations": 0.268, "mean_atom_of_the_channel_faces": {"bonds_to_insulator_anions": 2.062, "bonds_to_insulator_cations": 0.188, "bonds_along_the_face": 0.0, "share_with_under_four_bonds": 0.062}, "largest_force_left_ev_angstrom": 0.038, "quench_ps": 13.8, "structure_from_learned_potential": {"lattice_angstrom": [[11.355, 0.0, 0.0], [0.0, 11.355, 0.0], [0.0, 0.0, 34.041]], "sites_fractional": [["Ga", 0.0153, 0.0103, 0.4038], ["In", 0.243, 0.254, 0.4273], ["Ga", 0.0139, 0.5228, 0.4209], ["In", 0.2466, 0.7461, 0.4152], ["Ga", 0.5221, 0.0141, 0.4245], ["In", 0.7312, 0.2492, 0.4075], ["Ga", 0.4876, 0.5229, 0.4066], ["In", 0.7224, 0.7175, 0.42], ["P", 0.1111, 0.3717, 0.3801], ["P", 0.3898, 0.1319, 0.3832], ["P", 0.1255, 0.8738, 0.3714], ["P", 0.3762, 0.6408, 0.3658], ["P", 0.6035, 0.3804, 0.3707], ["P", 0.8837, 0.1319, 0.3705], ["P", 0.6105, 0.8705, 0.3802], ["P", 0.8914, 0.6344, 0.3769], ["Ga", 0.0042, 0.2562, 0.333], ["In", 0.2646, 0.0101, 0.3345], ["Ga", 0.9991, 0.7482, 0.3322], ["In", 0.243, 0.4934, 0.3343], ["Ga", 0.4966, 0.2454, 0.333], ["In", 0.7435, 0.9928, 0.3347], ["Ga", 0.5038, 0.7574, 0.3318], ["In", 0.7574, 0.5058, 0.3345], ["P", 0.1144, 0.125, 0.2919], ["P", 0.3856, 0.375, 0.2919], ["P", 0.1144, 0.625, 0.2919], ["P", 0.3856, 0.875, 0.2919], ["P", 0.6144, 0.125, 0.2919], ["P", 0.8856, 0.375, 0.2919], ["P", 0.6144, 0.625, 0.2919], ["P", 0.8856, 0.875, 0.2919], ["Ga", 0.0, 0.0, 0.2502], ["In", 0.25, 0.25, 0.2502], ["Ga", 0.0, 0.5, 0.2502], ["In", 0.25, 0.75, 0.2502], ["Ga", 0.5, 0.0, 0.2502], ["In", 0.75, 0.25, 0.2502], ["Ga", 0.5, 0.5, 0.2502], ["In", 0.75, 0.75, 0.2502], ["P", 0.1144, 0.375, 0.2085], ["P", 0.3856, 0.125, 0.2085], ["P", 0.1144, 0.875, 0.2085], ["P", 0.3856, 0.625, 0.2085], ["P", 0.6144, 0.375, 0.2085], ["P", 0.8856, 0.125, 0.2085], ["P", 0.6144, 0.875, 0.2085], ["P", 0.8856, 0.625, 0.2085], ["Ga", 0.0, 0.25, 0.1668], ["In", 0.25, 0.0, 0.1668], ["Ga", 0.0, 0.75, 0.1668], ["In", 0.25, 0.5, 0.1668], ["Ga", 0.5, 0.25, 0.1668], ["In", 0.75, 0.0, 0.1668], ["Ga", 0.5, 0.75, 0.1668], ["In", 0.75, 0.5, 0.1668], ["P", 0.1144, 0.125, 0.1251], ["P", 0.3856, 0.375, 0.1251], ["P", 0.1144, 0.625, 0.1251], ["P", 0.3856, 0.875, 0.1251], ["P", 0.6144, 0.125, 0.1251], ["P", 0.8856, 0.375, 0.1251], ["P", 0.6144, 0.625, 0.1251], ["P", 0.8856, 0.875, 0.1251], ["Ga", 0.9995, 0.003, 0.0838], ["In", 0.2457, 0.2521, 0.0845], ["Ga", 1.0, 0.5022, 0.0833], ["In", 0.2508, 0.7483, 0.0835], ["Ga", 0.502, 0.996, 0.0818], ["In", 0.7589, 0.2429, 0.0826], ["Ga", 0.5054, 0.4942, 0.0869], ["In", 0.7398, 0.7612, 0.0823], ["P", 0.1152, 0.3755, 0.0413], ["P", 0.3739, 0.1165, 0.0454], ["P", 0.1179, 0.8804, 0.0445], ["P", 0.3841, 0.6046, 0.0458], ["P", 0.6135, 0.3709, 0.0442], ["P", 0.8942, 0.1236, 0.0389], ["P", 0.6015, 0.8695, 0.0331], ["P", 0.883, 0.6334, 0.045], ["Ga", 0.0343, 0.2327, 0.9963], ["In", 0.2374, 0.0057, 0.9983], ["Ga", 0.9993, 0.7619, 0.0056], ["In", 0.2763, 0.4644, 0.9992], ["Ga", 0.4881, 0.2411, 0.0084], ["In", 0.7576, 0.9973, 0.9974], ["Ga", 0.471, 0.7013, 0.9933], ["In", 0.73, 0.518, 0.0073], ["O", 0.3161, 0.258, 0.4812], ["O", 0.2876, 0.6444, 0.6938], ["O", 0.1004, 0.2468, 0.8198], ["Si", 0.0715, 0.4125, 0.9228], ["O", 0.5963, 0.9099, 0.7732], ["O", 0.3839, 0.7454, 0.7533], ["O", 0.9268, 0.5283, 0.7612], ["O", 0.2261, 0.0022, 0.6396], ["Si", 0.3771, 0.3624, 0.5057], ["O", 0.7818, 0.0146, 0.7413], ["O", 0.3047, 0.4065, 0.6141], ["O", 0.4514, 0.3184, 0.7765], ["O", 0.8088, 0.3056, 0.6103], ["O", 0.407, 0.5399, 0.788], ["Si", 0.3903, 0.6789, 0.795], ["O", 0.6722, 0.3051, 0.5455], ["Si", 0.9469, 0.5123, 0.8086], ["Si", 0.6898, 0.366, 0.5887], ["O", 0.9743, 0.1127, 0.7084], ["Si", 0.6453, 0.1714, 0.9413], ["O", 0.8879, 0.8582, 0.9775], ["O", 0.4836, 0.1615, 0.8317], ["Si", 0.0117, 0.138, 0.8138], ["Si", 0.0768, 0.0901, 0.5609], ["Si", 0.1661, 0.3397, 0.7224], ["O", 0.0284, 0.3745, 0.7187], ["O", 0.172, 0.503, 0.9458], ["O", 0.1432, 0.557, 0.6432], ["Si", 0.9981, 0.0709, 0.4735], ["O", 0.0626, 0.0759, 0.5145], ["O", 0.7285, 0.5003, 0.5803], ["O", 0.8693, 0.1334, 0.4792], ["O", 0.7268, 0.743, 0.8037], ["O", 0.6226, 0.8947, 0.852], ["Si", 0.8702, 0.8291, 0.9306], ["Si", 0.4889, 0.3653, 0.9303], ["O", 0.3355, 0.6525, 0.9622], ["Si", 0.4986, 0.0923, 0.6001], ["O", 0.2897, 0.8568, 0.5781], ["O", 0.5049, 0.0966, 0.5521], ["Si", 0.0958, 0.0865, 0.7325], ["O", 0.4123, 0.3551, 0.9723], ["Si", 0.3857, 0.7418, 0.7063], ["O", 0.9694, 0.4924, 0.9021], ["O", 0.3738, 0.0676, 0.8938], ["O", 0.4744, 0.9967, 0.4759], ["O", 0.3548, 0.46, 0.4313], ["O", 0.7291, 0.4829, 0.4976], ["O", 0.8807, 0.6908, 0.9239], ["O", 0.2196, 0.0961, 0.5702], ["O", 0.3409, 0.848, 0.8779], ["Si", 0.8649, 0.5431, 0.5765], ["O", 0.6126, 0.5817, 0.4296], ["O", 0.7378, 0.872, 0.9202], ["O", 0.9503, 0.4294, 0.5691], ["Si", 0.1516, 0.365, 0.8396], ["O", 0.1561, 0.7977, 0.6571], ["O", 0.5035, 0.7343, 0.8161], ["O", 0.6215, 0.3168, 0.9408], ["O", 0.294, 0.4823, 0.5026], ["Si", 0.8675, 0.7541, 0.806], ["O", 0.2417, 0.4107, 0.7547], ["O", 0.2255, 0.3677, 0.681], ["O", 0.1228, 0.8495, 0.8504], ["Si", 0.1589, 0.6638, 0.6743], ["Si", 0.8087, 0.6003, 0.6604], ["O", 0.9214, 0.7652, 0.7628], ["O", 0.8385, 0.4828, 0.6873], ["O", 0.4476, 0.9649, 0.6121], ["Si", 0.2869, 0.5524, 0.4613], ["Si", 0.9521, 0.3151, 0.5975], ["O", 0.8336, 0.7071, 0.6905], ["O", 0.5839, 0.709, 0.896], ["O", 0.6924, 0.2603, 0.4734], ["Si", 0.3478, 0.4112, 0.7864], ["O", 0.2888, 0.3798, 0.8284], ["Si", 0.6377, 0.0138, 0.7437], ["Si", 0.2215, 0.9136, 0.6761], ["O", 0.6236, 0.0888, 0.6237], ["O", 0.35, 0.87, 0.6898], ["O", 0.989, 0.1921, 0.5762], ["Si", 0.1828, 0.4184, 0.6394], ["Si", 0.729, 0.1177, 0.4781], ["Si", 0.6496, 0.3693, 0.5034], ["O", 0.4312, 0.2873, 0.8962], ["O", 0.4877, 0.7382, 0.608], ["O", 0.8551, 0.4101, 0.8215], ["O", 0.1444, 0.3569, 0.8867], ["O", 0.8544, 0.4941, 0.9672], ["O", 0.0543, 0.6704, 0.707], ["Si", 0.875, 0.0113, 0.7045], ["O", 0.5053, 0.873, 0.5426], ["Si", 0.6159, 0.8483, 0.8969], ["Si", 0.5814, 0.7325, 0.6456], ["O", 0.1665, 0.9769, 0.7141], ["Si", 0.4173, 0.332, 0.5976], ["O", 0.5563, 0.1308, 0.9767], ["O", 0.2759, 0.7007, 0.8225], ["Si", 0.8578, 0.5499, 0.9245], ["Si", 0.4338, 0.8504, 0.584], ["Si", 0.4717, 0.1598, 0.8788], ["Si", 0.6117, 0.8231, 0.8105], ["Si", 0.6644, 0.9924, 0.6567], ["O", 0.0592, 0.0581, 0.7775], ["Si", 0.3774, 0.937, 0.9131], ["O", 0.0163, 0.3229, 0.9527], ["O", 0.1572, 0.5849, 0.4396], ["O", 0.8009, 0.0261, 0.6645], ["O", 0.0843, 0.1321, 0.4392], ["O", 0.6535, 0.8561, 0.6427], ["Si", 0.8368, 0.5792, 0.4918], ["O", 0.6762, 0.082, 0.4342], ["Si", 0.8027, 0.3025, 0.7953], ["O", 0.8802, 0.617, 0.5365], ["Si", 0.9423, 0.7558, 0.7164], ["O", 0.0641, 0.3439, 0.6266], ["Si", 0.5352, 0.9962, 0.5191], ["O", 0.5934, 0.0002, 0.6984], ["O", 0.1976, 0.6776, 0.8965], ["O", 0.5793, 0.1327, 0.7603], ["O", 0.4972, 0.4993, 0.9151], ["O", 0.5115, 0.7136, 0.6867], ["Si", 0.9004, 0.4309, 0.7272], ["O", 0.6667, 0.2872, 0.8076], ["O", 0.3011, 0.9162, 0.9515], ["O", 0.8794, 0.1856, 0.8051], ["O", 0.4167, 0.1986, 0.6149], ["O", 0.9713, 0.9472, 0.4517], ["O", 0.7711, 0.1185, 0.9519], ["O", 0.0784, 0.475, 0.8213], ["O", 0.932, 0.504, 0.4658], ["O", 0.5151, 0.9077, 0.9236], ["O", 0.9193, 0.6386, 0.8279], ["O", 0.6735, 0.6227, 0.6459], ["O", 0.8891, 0.6007, 0.6201], ["O", 0.8003, 0.7021, 0.4725], ["Si", 0.2341, 0.7688, 0.8618], ["O", 0.6041, 0.6247, 0.9688], ["O", 0.1456, 0.1396, 0.9779], ["O", 0.8989, 0.868, 0.8322], ["Si", 0.5446, 0.225, 0.7942], ["O", 0.3401, 0.6848, 0.4623], ["O", 0.0141, 0.0568, 0.8525], ["Si", 0.2093, 0.968, 0.5939], ["O", 0.0667, 0.9604, 0.583], ["O", 0.5997, 0.1296, 0.898], ["Si", 0.0025, 0.9179, 0.8602], ["O", 0.1782, 0.2011, 0.7315], ["O", 0.5561, 0.3717, 0.6074], ["O", 0.1036, 0.7128, 0.9683], ["O", 0.3935, 0.3306, 0.5513], ["Si", 0.6048, 0.5911, 0.9205], ["O", 0.5138, 0.3919, 0.4922], ["O", 0.9512, 0.8913, 0.7027], ["O", 0.7265, 0.5329, 0.9058], ["O", 0.815, 0.3344, 0.7485], ["O", 0.9672, 0.8988, 0.9057], ["Si", 0.2029, 0.6503, 0.9428], ["O", 0.6758, 0.0298, 0.5102]]}, "structure_after_r2scan": {"lattice_angstrom": [[11.355, 0.0, 0.0], [0.0, 11.355, 0.0], [0.0, 0.0, 34.041]], "sites_fractional": [["Ga", 0.0099, 0.0087, 0.4031], ["In", 0.2395, 0.2484, 0.4277], ["Ga", 0.0107, 0.5201, 0.4214], ["In", 0.2433, 0.7437, 0.4163], ["Ga", 0.5192, 0.0104, 0.4236], ["In", 0.7291, 0.2476, 0.4081], ["Ga", 0.485, 0.5207, 0.4073], ["In", 0.7207, 0.7145, 0.4208], ["P", 0.1082, 0.369, 0.3807], ["P", 0.3879, 0.1309, 0.3831], ["P", 0.1238, 0.8722, 0.3721], ["P", 0.374, 0.6411, 0.3664], ["P", 0.6005, 0.3785, 0.3711], ["P", 0.8808, 0.1332, 0.3701], ["P", 0.6093, 0.8673, 0.38], ["P", 0.8903, 0.6338, 0.3772], ["Ga", 0.0035, 0.2557, 0.3328], ["In", 0.2628, 0.0084, 0.3347], ["Ga", 0.9983, 0.7471, 0.3323], ["In", 0.2414, 0.492, 0.3351], ["Ga", 0.4951, 0.2441, 0.333], ["In", 0.7417, 0.9917, 0.3348], ["Ga", 0.5025, 0.7559, 0.3318], ["In", 0.7554, 0.5041, 0.335], ["P", 0.1144, 0.125, 0.2919], ["P", 0.3856, 0.375, 0.2919], ["P", 0.1144, 0.625, 0.2919], ["P", 0.3856, 0.875, 0.2919], ["P", 0.6144, 0.125, 0.2919], ["P", 0.8856, 0.375, 0.2919], ["P", 0.6144, 0.625, 0.2919], ["P", 0.8856, 0.875, 0.2919], ["Ga", 0.0, 0.0, 0.2502], ["In", 0.25, 0.25, 0.2502], ["Ga", 0.0, 0.5, 0.2502], ["In", 0.25, 0.75, 0.2502], ["Ga", 0.5, 0.0, 0.2502], ["In", 0.75, 0.25, 0.2502], ["Ga", 0.5, 0.5, 0.2502], ["In", 0.75, 0.75, 0.2502], ["P", 0.1144, 0.375, 0.2085], ["P", 0.3856, 0.125, 0.2085], ["P", 0.1144, 0.875, 0.2085], ["P", 0.3856, 0.625, 0.2085], ["P", 0.6144, 0.375, 0.2085], ["P", 0.8856, 0.125, 0.2085], ["P", 0.6144, 0.875, 0.2085], ["P", 0.8856, 0.625, 0.2085], ["Ga", 0.0, 0.25, 0.1668], ["In", 0.25, 0.0, 0.1668], ["Ga", 0.0, 0.75, 0.1668], ["In", 0.25, 0.5, 0.1668], ["Ga", 0.5, 0.25, 0.1668], ["In", 0.75, 0.0, 0.1668], ["Ga", 0.5, 0.75, 0.1668], ["In", 0.75, 0.5, 0.1668], ["P", 0.1144, 0.125, 0.1251], ["P", 0.3856, 0.375, 0.1251], ["P", 0.1144, 0.625, 0.1251], ["P", 0.3856, 0.875, 0.1251], ["P", 0.6144, 0.125, 0.1251], ["P", 0.8856, 0.375, 0.1251], ["P", 0.6144, 0.625, 0.1251], ["P", 0.8856, 0.875, 0.1251], ["Ga", 0.9995, 0.0032, 0.0835], ["In", 0.2447, 0.2531, 0.0839], ["Ga", 0.9994, 0.5031, 0.0834], ["In", 0.2502, 0.7486, 0.0831], ["Ga", 0.5022, 0.9961, 0.0815], ["In", 0.7579, 0.2437, 0.0822], ["Ga", 0.5053, 0.4942, 0.0863], ["In", 0.7387, 0.7622, 0.082], ["P", 0.1129, 0.3779, 0.0409], ["P", 0.3748, 0.1175, 0.0449], ["P", 0.1179, 0.8815, 0.0433], ["P", 0.3821, 0.6034, 0.0451], ["P", 0.6136, 0.3721, 0.0429], ["P", 0.8946, 0.1245, 0.0381], ["P", 0.6002, 0.8698, 0.0321], ["P", 0.8838, 0.6353, 0.0451], ["Ga", 0.0343, 0.2354, 0.9956], ["In", 0.2394, 0.0078, 0.9973], ["Ga", 0.998, 0.7622, 0.0045], ["In", 0.275, 0.4634, 0.998], ["Ga", 0.4883, 0.2419, 0.0072], ["In", 0.7562, 0.9986, 0.9967], ["Ga", 0.4699, 0.7002, 0.9928], ["In", 0.7318, 0.5209, 0.0066], ["O", 0.3153, 0.2529, 0.4813], ["O", 0.2855, 0.64, 0.6926], ["O", 0.0928, 0.2463, 0.8174], ["Si", 0.0709, 0.4134, 0.9213], ["O", 0.5864, 0.9076, 0.7709], ["O", 0.3775, 0.7435, 0.7526], ["O", 0.9215, 0.5242, 0.7593], ["O", 0.2197, 0.9979, 0.6392], ["Si", 0.3739, 0.3585, 0.5058], ["O", 0.7756, 0.0055, 0.7392], ["O", 0.3016, 0.4019, 0.6135], ["O", 0.4482, 0.3154, 0.7745], ["O", 0.8052, 0.298, 0.6102], ["O", 0.4005, 0.5363, 0.7859], ["Si", 0.3886, 0.6752, 0.7937], ["O", 0.6666, 0.301, 0.5459], ["Si", 0.9429, 0.509, 0.8066], ["Si", 0.6859, 0.3595, 0.5893], ["O", 0.9687, 0.1046, 0.7075], ["Si", 0.6449, 0.1727, 0.9401], ["O", 0.8846, 0.8571, 0.9763], ["O", 0.4822, 0.1607, 0.8303], ["Si", 0.0064, 0.1351, 0.8126], ["Si", 0.0687, 0.0804, 0.5604], ["Si", 0.162, 0.3313, 0.721], ["O", 0.025, 0.3685, 0.7175], ["O", 0.1733, 0.5024, 0.9438], ["O", 0.1395, 0.5491, 0.6429], ["Si", 0.9899, 0.0643, 0.4729], ["O", 0.052, 0.0606, 0.5143], ["O", 0.725, 0.494, 0.5815], ["O", 0.8629, 0.1305, 0.479], ["O", 0.7286, 0.7494, 0.7998], ["O", 0.6188, 0.8934, 0.8494], ["Si", 0.8702, 0.8318, 0.9291], ["Si", 0.4895, 0.3671, 0.9292], ["O", 0.3357, 0.654, 0.961], ["Si", 0.4917, 0.0865, 0.5987], ["O", 0.2831, 0.8496, 0.5782], ["O", 0.4955, 0.0907, 0.5508], ["Si", 0.0898, 0.0786, 0.7317], ["O", 0.4127, 0.3566, 0.971], ["Si", 0.3817, 0.7386, 0.7056], ["O", 0.9695, 0.495, 0.9009], ["O", 0.3749, 0.0695, 0.8926], ["O", 0.4696, 0.9894, 0.4748], ["O", 0.3512, 0.4578, 0.4315], ["O", 0.7265, 0.4779, 0.4984], ["O", 0.8789, 0.6941, 0.9209], ["O", 0.212, 0.087, 0.5689], ["O", 0.3439, 0.8493, 0.8767], ["Si", 0.8608, 0.5384, 0.5771], ["O", 0.6104, 0.5792, 0.4304], ["O", 0.7399, 0.8775, 0.917], ["O", 0.9454, 0.4243, 0.5694], ["Si", 0.1467, 0.3632, 0.8375], ["O", 0.1535, 0.7912, 0.6555], ["O", 0.5069, 0.7256, 0.8133], ["O", 0.6216, 0.3182, 0.9401], ["O", 0.2889, 0.4768, 0.5029], ["Si", 0.8688, 0.7539, 0.8049], ["O", 0.2371, 0.4033, 0.753], ["O", 0.2223, 0.3579, 0.6796], ["O", 0.1263, 0.8532, 0.8496], ["Si", 0.1564, 0.6577, 0.6731], ["Si", 0.8038, 0.5944, 0.6606], ["O", 0.9302, 0.7653, 0.7627], ["O", 0.8338, 0.4735, 0.6858], ["O", 0.441, 0.9597, 0.6114], ["Si", 0.2833, 0.5488, 0.4619], ["Si", 0.9478, 0.3081, 0.5969], ["O", 0.8282, 0.6955, 0.693], ["O", 0.5875, 0.7103, 0.8949], ["O", 0.6852, 0.2563, 0.4739], ["Si", 0.3434, 0.4068, 0.7846], ["O", 0.2844, 0.3751, 0.8265], ["Si", 0.6317, 0.0104, 0.7415], ["Si", 0.2161, 0.9077, 0.6752], ["O", 0.6184, 0.0833, 0.6212], ["O", 0.3452, 0.8663, 0.6888], ["O", 0.984, 0.1859, 0.575], ["Si", 0.179, 0.4108, 0.6384], ["Si", 0.7226, 0.1138, 0.4781], ["Si", 0.6451, 0.3658, 0.5039], ["O", 0.4328, 0.2896, 0.8946], ["O", 0.4825, 0.7333, 0.6081], ["O", 0.8541, 0.4048, 0.8201], ["O", 0.1397, 0.3555, 0.8846], ["O", 0.8588, 0.5028, 0.9669], ["O", 0.052, 0.6656, 0.7057], ["Si", 0.8691, 0.0039, 0.7026], ["O", 0.4986, 0.8673, 0.5422], ["Si", 0.6169, 0.8501, 0.8947], ["Si", 0.5773, 0.7287, 0.6452], ["O", 0.1588, 0.9671, 0.7137], ["Si", 0.4139, 0.3263, 0.5975], ["O", 0.5546, 0.1314, 0.9751], ["O", 0.2777, 0.6999, 0.8224], ["Si", 0.8587, 0.5533, 0.9234], ["Si", 0.4275, 0.8445, 0.5836], ["Si", 0.4725, 0.1616, 0.8774], ["Si", 0.6093, 0.8215, 0.8079], ["Si", 0.6591, 0.9892, 0.6548], ["O", 0.0538, 0.053, 0.7769], ["Si", 0.3794, 0.939, 0.9118], ["O", 0.0162, 0.3246, 0.9516], ["O", 0.1537, 0.582, 0.4403], ["O", 0.7955, 0.023, 0.6627], ["O", 0.0792, 0.1268, 0.4399], ["O", 0.6497, 0.8518, 0.6418], ["Si", 0.8326, 0.5756, 0.4926], ["O", 0.6719, 0.0792, 0.4339], ["Si", 0.7994, 0.298, 0.7941], ["O", 0.8758, 0.6127, 0.5374], ["Si", 0.9401, 0.7498, 0.7159], ["O", 0.0607, 0.3359, 0.6258], ["Si", 0.5283, 0.9899, 0.5182], ["O", 0.5871, 0.9999, 0.6962], ["O", 0.1973, 0.6812, 0.8958], ["O", 0.5786, 0.1309, 0.7588], ["O", 0.4979, 0.5012, 0.914], ["O", 0.5087, 0.7117, 0.6867], ["Si", 0.8966, 0.4244, 0.7257], ["O", 0.6629, 0.2868, 0.8062], ["O", 0.3022, 0.9188, 0.9501], ["O", 0.873, 0.1795, 0.8041], ["O", 0.4107, 0.1925, 0.6143], ["O", 0.9596, 0.9435, 0.4499], ["O", 0.7704, 0.1201, 0.9513], ["O", 0.0755, 0.4744, 0.8191], ["O", 0.928, 0.5018, 0.4663], ["O", 0.5172, 0.9096, 0.9219], ["O", 0.912, 0.6341, 0.8262], ["O", 0.6692, 0.619, 0.646], ["O", 0.885, 0.5979, 0.6206], ["O", 0.7953, 0.6989, 0.4738], ["Si", 0.2361, 0.7706, 0.8611], ["O", 0.6035, 0.6263, 0.9679], ["O", 0.1554, 0.1504, 0.9794], ["O", 0.9008, 0.8634, 0.8329], ["Si", 0.5421, 0.2232, 0.7925], ["O", 0.3365, 0.6811, 0.4635], ["O", 0.0113, 0.0571, 0.8519], ["Si", 0.2023, 0.9608, 0.5936], ["O", 0.0593, 0.9529, 0.5837], ["O", 0.6005, 0.1318, 0.8966], ["Si", 0.0043, 0.918, 0.8599], ["O", 0.1727, 0.1928, 0.7303], ["O", 0.5525, 0.3647, 0.6082], ["O", 0.1032, 0.7094, 0.968], ["O", 0.3916, 0.3256, 0.5512], ["Si", 0.6055, 0.5927, 0.9197], ["O", 0.5099, 0.3914, 0.4926], ["O", 0.9435, 0.8831, 0.6997], ["O", 0.7269, 0.5321, 0.9057], ["O", 0.8121, 0.3279, 0.7473], ["O", 0.9716, 0.9006, 0.9057], ["Si", 0.2033, 0.6503, 0.9418], ["O", 0.6691, 0.0249, 0.5099]]}, "definitions": "The barrier for holes is the channel's valence edge less the insulator's, and that for electrons is the insulator's conduction edge less the channel's. By our own rule, the glass's valence edge passes over one filled level for every 20 anions, which in oxides usually puts it 0.2 to 0.7 eV under the highest, and with nitrogen can put it further. Its conduction edge passes over up to as many empty levels that are spread over fewer than ten atoms.", "run_times": ["r²SCAN and HSE06 on the channel's crystal in our DFT code (8 atoms): 85 s on 16 vCPUs (Intel Xeon).", "melt, quench and vibrations of the glass with PET-MAD, 6 runs (117 atoms): 2,438 to 2,602 s each on 4 vCPUs (AMD EPYC).", "r²SCAN relaxation of the glass in our DFT code, 6 runs (117 atoms): 114 to 294 s each on 16 vCPUs (AMD EPYC, Intel Xeon).", "levels of the glass in our DFT code, once with HSE06 and twice with dielectric-dependent PBE0, 6 runs (117 atoms): 205 to 374 s each on 16 vCPUs (AMD EPYC, Intel Xeon).", "melt and quench of the insulator on the channel with PET-MAD, 10 runs (247 atoms): 461 to 1,534 s each on 16 vCPUs (AMD EPYC, Intel Xeon).", "r²SCAN relaxation of the stack in our DFT code, 10 runs (247 atoms): 119 to 558 s each on 16 vCPUs (AMD EPYC, Intel Xeon)."]}